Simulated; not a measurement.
{"formula": "NbIrCuAl", "space_group": "F-43m", "property": "band gap", "method": {"name": "HSE06, without phonons or spin–orbit coupling, but for the values that name the coupling", "program": "dft", "known_error": "In our tests on nine compounds of Pd, Pt or Ir without moments, none an oxide, fluoride or chloride, HSE06 missed the measured gap by 0.3 eV on average, either way."}, "notes": ["In our tests on eight semiconductors of Ru or Ir, HSE06's gaps were 0.3 eV wider than measured on average, and r²SCAN's were the nearer in six.", "HSE06's band edges were sought on its k-mesh, at points where the ground state's bands lie at or near their edges, and where its own levels pointed to a narrower gap. So a place that symmetry doesn't fix is usually taken from those bands, and is only rough.", "The change that spin–orbit coupling makes to the gap is from HSE06 made self-consistent with it.", "Coordinates of k are in the reciprocal axes of the conventional cell."], "values": {"band_gap_eV": 0.52, "gap_type": "indirect", "valence_top_at": "L", "conduction_bottom_at": "X", "least_direct_gap_eV": 1.57, "least_direct_gap_at": "near k = (1, 0.33, 0)", "band_gap_with_spin_orbit_eV": 0.5, "least_direct_gap_with_spin_orbit_eV": 1.45}, "structure": {"cell": {"a": 6.161}, "sites": [["Nb", "4a", 0, 0, 0], ["Ir", "4c", 0.25, 0.25, 0.25], ["Cu", "4d", 0.75, 0.75, 0.75], ["Al", "4b", 0.5, 0.5, 0.5]], "relaxed_in": "r²SCAN", "starting_structure": "a calculated one from the Open Quantum Materials Database"}, "ground_state": {"method": "r²SCAN", "program": "dft", "energy_above_hull_meV_per_atom": 38, "band_gap_eV": 0.09, "band_gap_with_spin_orbit_eV": 0.07, "magnetic_order": "none"}, "run_times": {"this_property": ["HSE06 single point with band energies, 2 runs (4 atoms): 7 s (4×4×4 k-mesh, bands at 1 k-point) and 10 s (6×6×6 k-mesh, bands at 2 k-points) on 16 vCPUs (AMD EPYC).", "HSE06+SOC single point with band energies (4 atoms, 4×4×4 k-mesh, bands at 1 k-point): 18 s on 16 vCPUs (AMD EPYC).", "Together these used 9.3 vCPU-minutes."]}}